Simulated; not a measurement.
{"formula": "KTaSiS5", "space_group": "P-1", "property": "band gap under pressure", "method": {"name": "r²SCAN, from cells of slightly less and more volume with the shape and atoms relaxed, at 0 K", "program": "dft", "known_error": "In our tests of r²SCAN on nine mostly stiff crystals without moments, the gap's dE/d ln V was on average 1.0 eV from the measured one and its dE/dP 7 meV per GPa, though a soft crystal's error per GPa can be many times that."}, "notes": ["The slopes leave out spin–orbit coupling, which can change them.", "The remaining notes are on the crystal's structure and ground state.", "The gap in r²SCAN is typically 20 to 30% too narrow, by our tests."], "values": {"gap_slope_with_pressure_meV_per_GPa": -92.0, "gap_slope_with_log_volume_eV": 1.56, "least_direct_gap_slope_with_log_volume_eV": 2.24, "hydrostatic_bulk_modulus_GPa": 17.0}, "structure": {"cell": {"a": 6.957, "b": 7.034, "c": 8.919, "alpha": 69.5, "beta": 79.5, "gamma": 74.7}, "sites": [["K", "2i", 0.0803, 0.3628, 0.3107], ["Ta", "2i", 0.2603, 0.9725, 0.9946], ["Si", "2i", 0.485, 0.6975, 0.38], ["S", "2i", 0.0672, 0.7632, 0.9714], ["S", "2i", 0.2082, 0.8759, 0.2973], ["S", "2i", 0.2704, 0.1566, 0.6979], ["S", "2i", 0.4304, 0.2484, 0.0063], ["S", "2i", 0.4465, 0.6114, 0.6395]], "relaxed_in": "r²SCAN", "starting_structure": "a guess, made by putting other elements into another crystal's structure, and relaxing or resizing it with learned potentials"}, "ground_state": {"method": "r²SCAN", "program": "dft", "energy_above_hull_meV_per_atom": 0, "band_gap_eV": 1.16, "band_gap_with_spin_orbit_eV": 1.16, "magnetic_order": "none"}, "notes_on_the_results": {"notes": ["With 2% less and more volume (steps of 0.02 in ln V), and the shape and atoms relaxed, the pressure changes by +0.37 and −0.31 GPa, which is a bulk modulus of 17.0 GPa. Each 1% of volume changes a by 0.15%, b by 0.64% and c by 0.38%, and the angles too.", "The r²SCAN gap changes by −34 meV when squeezed and by +28 meV when stretched, so dE/d ln V is 1.56 eV and dE/dP is −92.0 meV per GPa.", "The least direct gap changes by −48 meV when squeezed and by +42 meV when stretched, so its dE/d ln V is 2.24 eV and its dE/dP is −131.9 meV per GPa."]}, "run_times": {"this_property": ["r²SCAN relaxation in a fixed cell, 11 runs (16 atoms, 120 k-points): from 10 s (3 steps) to 72 s (8 steps) on 16 vCPUs, summing to 6.5 min.", "r²SCAN single point with band energies, 3 runs (16 atoms): from 6 s (32 k-points, bands at 74 k-points) to 8 s (24 k-points, bands at 77 k-points) on 16 vCPUs, summing to 21 s.", "Together these used 1.8 vCPU-hours."]}}